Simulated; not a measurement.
{"material": "Bi₂Se₃ on In₂Se₃-oct", "family": "stacked monolayers of unlike semiconductors", "design": {"first": "In2Se3-oct", "second": "Bi2Se3"}, "what": "The band offsets of one monolayer on another. The barrier for an electron is the second sheet's conduction edge less the first's, and for a hole the first's valence edge less the second's. Where a sheet's two faces are of different elements, the one named last faces the other sheet. A polar sheet's free structure may be given either way up. No sheet's stability was tested. Structures are Cartesian, in Å.", "method": "The programs are VASP 6.6.1 (our patched build r9) and our DFT code, both without spin polarisation. Each free sheet is relaxed in r²SCAN+rVV10 in VASP, within its structure type, after a rough relaxation in PBEsol. Its band edges against the vacuum are from HSE06 in VASP, plus a shift by spin–orbit coupling. Its r²SCAN edges, which are given for comparison, are also VASP's, without the coupling. For In₂Se₃-oct, the spin–orbit shift is from r²SCAN in VASP. The rise in the vacuum level across In₂Se₃-oct is from HSE06 in VASP, without the coupling. For Bi₂Se₃, the spin–orbit shift is the difference between HSE06's bands with and without the coupling, in our DFT code. That sheet's bands are then interpolated onto a finer k-mesh, with the help of r²SCAN's bands with the coupling, also from our DFT code. A slightly strained common cell gives the spacing, the binding and the dipole that joining makes, which is added to the offsets. The stack is relaxed in r²SCAN+rVV10 in VASP, with no dipole correction. Its binding and dipole are from single points in r²SCAN+rVV10 in our DFT code, with a dipole correction and without spin–orbit coupling. The common cell stands for a twisted or incommensurate stack, on which the spacing and binding depend. The sheets' mixing of states and screening of each other are left out, as are excitons, and an alloy is one ordered cell. The check against measurements used only VASP, with spin–orbit shifts from r²SCAN, so the steps in our DFT code are untested against measurement.", "check_against_measurements": {"summary": "No barrier for electrons was scored against a measurement in this family. Five between dichalcogenides of Mo, W or Pt were missed by 0.07 eV on average (Baranowski 2017, Li 2021, Catanzaro 2023, Zhao 2024, Zhang 2025). The one that was found for another sheet, from MoS₂ into BN, is converted from two measurements for holes that disagree (Xing 2020, Huberich 2026), and the calculation is 1.3 eV under their mean. The barrier for holes failed its check, mostly through doubtful measurements that it missed by up to 2.8 eV, as from WSe₂ into SnS₂ (Zribi 2019). It was 0.4 to 0.5 eV too small into BN from three dichalcogenides (Ulstrup 2019, Sushko 2020, Magorrian 2022), and 0.4 too large from MoSe₂ into PbI₂ (Xiao 2020). From WS₂ into GaS it is 0.97 eV, against 0.58 for stoichiometric GaS and 0.92 for a sulphur-poor film (Lu 2021). The least change below is a guess from those misses. No binding energy was checked.", "properties": {"barrier for electrons": {"bar": "unchecked", "least_change_taken_as_resolved": "0.6 eV"}}, "failed": {"barrier for holes": "an error in a change of 1.12 eV, against a bar of 0.35 and 1.07 for predicting no change, mostly through three doubtful measurements among nine"}}, "caution": "Some of these results are doubtful; see the notes after them.", "first": {"name": "In2Se3-oct", "formula": "In2Se3", "structure_type": "the polar α form, whose octahedral In is nearer the other sheet for oct, and whose tetrahedral In for tet", "edges_against_the_facing_vacuum_eV": {"r2SCAN": {"valence": -6.705, "conduction": -5.499}, "HSE06": {"valence": -6.989, "conduction": -5.432}, "HSE06_with_spin_orbit_shift": {"valence": -6.934, "conduction": -5.43}}, "edges_in_this_cell's_zone": ["Γ", "Γ"], "gap_eV": 1.504, "least_direct_gap_eV": 1.504, "vacuum_rise_from_far_to_facing_side_eV": 1.433, "before_relaxing": {"symbols": ["Se", "In", "Se", "In", "Se"], "cell": [[4.0348, 0.0, 0.0], [-2.0174, 3.494239, 0.0], [0.0, 0.0, 20.217328]], "positions": [[0.0, 0.0, 7.0], [0.0, 2.329493, 8.199109], [0.0, 2.329493, 10.819109], [2.0174, 1.164746, 12.018218], [0.0, 0.0, 13.217328]]}, "relaxed": {"symbols": ["Se", "In", "Se", "In", "Se"], "cell": [[4.032916, 0.0, 0.0], [-2.016458, 3.492607, 0.0], [0.0, 0.0, 20.744168]], "positions": [[0.0, 0.0, 7.0], [-0.0, 2.328405, 8.237844], [-0.0, 2.328405, 10.748834], [2.016458, 1.164202, 12.42927], [0.0, 0.0, 13.744168]]}}, "second": {"name": "Bi2Se3", "formula": "Bi2Se3", "structure_type": "five planes, like Bi₂Te₃", "edges_against_the_facing_vacuum_eV": {"r2SCAN": {"valence": -6.202, "conduction": -4.97}, "HSE06": {"valence": -6.421, "conduction": -4.964}, "HSE06_with_spin_orbit_shift": {"valence": -6.317, "conduction": -5.525}}, "edges_in_this_cell's_zone": ["0.41 Å⁻¹ from Γ", "Γ"], "gap_eV": 0.792, "least_direct_gap_eV": 1.094, "vacuum_rise_from_far_to_facing_side_eV": -0.0, "before_relaxing": {"symbols": ["Se", "Bi", "Se", "Bi", "Se"], "cell": [[4.23, 0.0, 0.0], [-2.115, 3.663287, 0.0], [0.0, 0.0, 19.64]], "positions": [[0.0, 0.0, 7.0], [0.0, 2.442192, 8.41], [2.115, 1.221096, 9.82], [0.0, 0.0, 11.23], [0.0, 2.442192, 12.64]]}, "relaxed": {"symbols": ["Se", "Bi", "Se", "Bi", "Se"], "cell": [[4.131116, 0.0, 0.0], [-2.065558, 3.577652, 0.0], [0.0, 0.0, 21.00581]], "positions": [[0.0, 0.0, 7.0], [0.0, 2.385101, 8.558279], [2.065558, 1.192551, 10.502905], [-0.0, 0.0, 12.447531], [0.0, 2.385101, 14.00581]]}}, "alignment": "type I, with both carriers lowest in Bi₂Se₃", "barriers_from_first_into_second_eV": {"electron": -0.198, "hole": -0.514}, "stack": {"principal_strains": [[0.0122, 0.0122], [-0.0118, -0.0118]], "spacing_A": 3.335, "rigid_binding_meV_per_A2": 13.58, "rise_of_second_sheet_by_the_dipole_eV": -0.103, "before_relaxing": {"symbols": ["Se", "In", "Se", "In", "Se", "Se", "In", "Se", "In", "Se", "Se", "In", "Se", "In", "Se", "Se", "In", "Se", "In", "Se", "Se", "In", "Se", "In", "Se", "Se", "In", "Se", "In", "Se", "Se", "In", "Se", "In", "Se", "Se", "Bi", "Se", "Bi", "Se", "Se", "Bi", "Se", "Bi", "Se", "Se", "Bi", "Se", "Bi", "Se", "Se", "Bi", "Se", "Bi", "Se", "Se", "Bi", "Se", "Bi", "Se", "Se", "Bi", "Se", "Bi", "Se", "Se", "Bi", "Se", "Bi", "Se"], "cell": [[10.80078, 0.0, 0.0], [-5.400389, 9.353751, 0.0], [0.0, 0.0, 31.025978]], "positions": [[6.943359, 1.33625, 7.0], [4.628905, 0.890833, 8.237844], [4.628905, 0.890833, 10.748834], [5.40039, 3.117917, 12.42927], [6.943359, 1.33625, 13.744168], [6.171874, 5.345, 7.0], [3.857421, 4.899584, 8.237844], [3.857421, 4.899584, 10.748834], [4.628906, 7.126667, 12.42927], [6.171874, 5.345, 13.744168], [3.085937, 2.6725, 7.0], [0.771484, 2.227083, 8.237844], [0.771484, 2.227083, 10.748834], [1.542969, 4.454167, 12.42927], [3.085937, 2.6725, 13.744168], [0.0, 0.0, 7.0], [3.085937, 8.908334, 8.237844], [3.085937, 8.908334, 10.748834], [9.257812, 1.781667, 12.42927], [0.0, 0.0, 13.744168], [2.314453, 6.68125, 7.0], [-0.0, 6.235834, 8.237844], [-0.0, 6.235834, 10.748834], [0.771485, 8.462917, 12.42927], [2.314453, 6.68125, 13.744168], [-0.771484, 4.00875, 7.0], [7.714843, 3.563334, 8.237844], [7.714843, 3.563334, 10.748834], [-2.314452, 5.790417, 12.42927], [-0.771484, 4.00875, 13.744168], [-1.542968, 8.017501, 7.0], [-3.857421, 7.572084, 8.237844], [-3.857421, 7.572084, 10.748834], [2.314453, 0.445417, 12.42927], [-1.542968, 8.017501, 13.744168], [8.024843, 2.8425, 24.025978], [6.481874, 1.060834, 22.467699], [5.71039, 3.287917, 20.523073], [8.024843, 2.8425, 18.578447], [6.481874, 1.060834, 17.020168], [4.938906, 5.515, 24.025978], [3.395937, 3.733334, 22.467699], [2.624453, 5.960417, 20.523073], [4.938906, 5.515, 18.578447], [3.395937, 3.733334, 17.020168], [4.167421, 1.50625, 24.025978], [-2.775936, 9.078334, 22.467699], [1.852968, 1.951667, 20.523073], [4.167421, 1.50625, 18.578447], [-2.775936, 9.078334, 17.020168], [1.852969, 8.187501, 24.025978], [0.310001, 6.405834, 22.467699], [-0.461484, 8.632917, 20.523073], [1.852969, 8.187501, 18.578447], [0.310001, 6.405834, 17.020168], [1.081484, 4.17875, 24.025978], [-0.461484, 2.397084, 22.467699], [-1.232969, 4.624167, 20.523073], [1.081484, 4.17875, 18.578447], [-0.461484, 2.397084, 17.020168], [0.31, 0.17, 24.025978], [4.167422, 7.742084, 22.467699], [8.796327, 0.615416, 20.523073], [0.31, 0.17, 18.578447], [4.167422, 7.742084, 17.020168], [-2.004452, 6.85125, 24.025978], [7.253359, 5.069584, 22.467699], [6.481874, 7.296667, 20.523073], [-2.004452, 6.85125, 18.578447], [7.253359, 5.069584, 17.020168]]}, "relaxed": {"symbols": ["Se", "In", "Se", "In", "Se", "Se", "In", "Se", "In", "Se", "Se", "In", "Se", "In", "Se", "Se", "In", "Se", "In", "Se", "Se", "In", "Se", "In", "Se", "Se", "In", "Se", "In", "Se", "Se", "In", "Se", "In", "Se", "Se", "Bi", "Se", "Bi", "Se", "Se", "Bi", "Se", "Bi", "Se", "Se", "Bi", "Se", "Bi", "Se", "Se", "Bi", "Se", "Bi", "Se", "Se", "Bi", "Se", "Bi", "Se", "Se", "Bi", "Se", "Bi", "Se", "Se", "Bi", "Se", "Bi", "Se"], "cell": [[10.80078, 0.0, 0.0], [-5.400389, 9.353751, 0.0], [0.0, 0.0, 31.111619]], "positions": [[6.944334, 1.33585, 7.002718], [4.628902, 0.889625, 8.212295], [4.628189, 0.889115, 10.72772], [5.395328, 3.12064, 12.383396], [6.955408, 1.343829, 13.658148], [6.170071, 5.346063, 7.00229], [3.854937, 4.898177, 8.211415], [3.854782, 4.899738, 10.728002], [4.621422, 7.13466, 12.399546], [6.154983, 5.34847, 13.682282], [3.084462, 2.671061, 7.001899], [0.769705, 2.228011, 8.211866], [0.770439, 2.227972, 10.729365], [1.540254, 4.457346, 12.398015], [3.080841, 2.655468, 13.682193], [0.000367, -0.000515, 7.002899], [3.086046, 8.90639, 8.212379], [3.086298, 8.906317, 10.729028], [9.272393, 1.785606, 12.392567], [0.002205, 0.002506, 13.707079], [2.314133, 6.680773, 7.000022], [0.000449, 6.235573, 8.209849], [0.000403, 6.234917, 10.727266], [0.771201, 8.453458, 12.392634], [2.31564, 6.678736, 13.706299], [-0.771546, 4.00924, 7.0], [7.714969, 3.565012, 8.21157], [7.715812, 3.565091, 10.726852], [-2.314317, 5.790062, 12.396067], [-0.774936, 4.018827, 13.701549], [-1.543378, 8.016341, 7.001206], [-3.856624, 7.572025, 8.212775], [-3.85722, 7.572106, 10.731683], [2.312075, 0.435352, 12.397781], [-1.535647, 8.011977, 13.699605], [8.025458, 2.841356, 24.111165], [6.483135, 1.061786, 22.52843], [5.713129, 3.289336, 20.57008], [8.031592, 2.845448, 18.619423], [6.466666, 1.054191, 17.056443], [4.940907, 5.513985, 24.11108], [3.395994, 3.73092, 22.529991], [2.626903, 5.958817, 20.568193], [4.935428, 5.52023, 18.608932], [3.406296, 3.753779, 17.034372], [4.167887, 1.507992, 24.111158], [-2.778208, 9.077719, 22.525749], [1.849944, 1.955431, 20.575391], [4.16154, 1.503299, 18.619813], [-2.785815, 9.08671, 17.018002], [1.851847, 8.185737, 24.110989], [0.310199, 6.407361, 22.533966], [-0.460352, 8.636071, 20.570532], [1.853475, 8.179902, 18.608704], [0.303988, 6.405721, 17.011422], [1.081917, 4.179773, 24.11076], [-0.462013, 2.394763, 22.528808], [-1.230642, 4.625761, 20.566542], [1.079036, 4.18176, 18.602586], [-0.457679, 2.384189, 17.017912], [0.309749, 0.169998, 24.111619], [4.170283, 7.743785, 22.526437], [8.795547, 0.612479, 20.576599], [0.310012, 0.169683, 18.596364], [4.169502, 7.74248, 17.012677], [-2.001786, 6.850867, 24.110852], [7.250308, 5.071968, 22.528381], [6.486854, 7.298497, 20.582352], [-2.001513, 6.850406, 18.602195], [7.27052, 5.063668, 17.034171]]}}, "notes_on_the_results": {"warnings": ["One barrier is too near zero for this method to settle the type of alignment."]}, "run_times": ["HSE06 bands of a free sheet in our DFT code, on 12×12 k-points (5 atoms): 28 s on 16 vCPUs (Intel Xeon).", "HSE06 bands of a free sheet with spin–orbit coupling in our DFT code, on 12×12 k-points (5 atoms): 960 s on 16 vCPUs (Intel Xeon).", "r²SCAN bands of a free sheet with spin–orbit coupling in our DFT code, on 24×24 k-points (5 atoms): 79 s on 16 vCPUs (Intel Xeon).", "single point in r²SCAN+rVV10, in our DFT code (70 atoms): 34 s on 16 vCPUs (AMD EPYC).", "single point in r²SCAN+rVV10, in our DFT code, 2 runs (35 atoms): 47 to 53 s each on 8 vCPUs (Intel Xeon)."]}